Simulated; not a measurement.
{"formula": "Y3Ga5O12", "space_group": "Ia-3d", "property": "the elastic constants, and the bulk, shear and Young's moduli", "method": {"name": "small strains, starting from the crystal as relaxed in LAK", "program": "VASP 6.6.1", "run_in": "LAK", "as_run": ["VASP strained the relaxed crystal, in LAK."], "in_general": "The cell is strained slightly along each independent direction, its atoms are relaxed, and the elastic constants are read from the stresses, in the ground state's own method and magnetic order. The moduli are Hill's means for a dense polycrystal at 0 K. They say how a perfect crystal gives at first, and nothing of when it yields or breaks. Our DFT code, VASP or ABINIT gives the forces and stresses, and our own scripts fit the constants to them. Outside our DFT code they also relax the atoms, and they correct VASP's stress for its cutoff."}, "notes": ["VASP strained the relaxed crystal, in LAK."], "values": {"bulk_modulus_in_GPa": 170, "shear_modulus_in_GPa": 93, "Young's_modulus_in_GPa": 235}, "structure": {"cell": {"a": 12.393}, "sites": [["Y", "24c", 0.125, 0, 0.25], ["Ga", "16a", 0, 0, 0], ["Ga", "24d", 0.375, 0, 0.25], ["O", "96h", 0.0274, 0.0551, 0.6501]], "relaxed_in": "LAK", "starting_structure": "a measured one from the Crystallography Open Database"}, "notes_on_the_results": {"notes": ["Elastic constants in GPa (atoms relaxed under strains of about 1%): C₁₁ = 284, C₁₂ = 113, C₄₄ = 97.4.", "A polycrystal, by Hill's mean: bulk modulus 170 GPa, shear modulus 92.6 GPa, Young's modulus 235 GPa, Poisson's ratio 0.27."]}, "run_times": {"this_calculation": ["The learned potential PET-OMat, finite-difference Hessian to precondition DFT's relaxation, 2 runs (80 atoms): 16 to 17 s each on 4 vCPUs (AMD EPYC).", "VASP, LAK relaxation in a fixed cell for the elastic constants, 2 runs (80 atoms, 3×3×3 k-mesh): 69 min (3 steps) and 82 min (6 steps) on 32 vCPUs (AMD EPYC).", "Together these used 80 vCPU-hours."]}}